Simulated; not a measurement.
{"formula": "Li2IrO3", "space_group": "C2/m", "property": "the elastic constants, and the bulk, shear and Young's moduli", "method": {"name": "small strains, starting from the crystal as relaxed in r²SCAN+rVV10", "program": "our DFT code", "run_in": "r²SCAN+rVV10", "as_run": ["Our DFT code strained the relaxed crystal, in r²SCAN+rVV10."], "in_general": "The cell is strained slightly along each independent direction, its atoms are relaxed, and the elastic constants are read from the stresses, in the ground state's own method and magnetic order. The moduli are Hill's means for a dense polycrystal at 0 K. They say how a perfect crystal gives at first, and nothing of when it yields or breaks. Our DFT code, VASP or ABINIT gives the forces and stresses, and our own scripts fit the constants to them. Outside our DFT code they also relax the atoms, and they correct VASP's stress for its cutoff."}, "notes": ["Our DFT code strained the relaxed crystal, in r²SCAN+rVV10."], "caution": "Some of these results are doubtful; see the notes after them.", "values": {"bulk_modulus_in_GPa": null, "shear_modulus_in_GPa": null, "Young's_modulus_in_GPa": null}, "structure": {"cell": {"a": 5.033, "b": 8.837, "c": 5.072, "beta": 109.01}, "sites": [["Li", "2a", 0, 0, 0], ["Li", "2d", 0, 0.5, 0.5], ["Li", "4g", 0, 0.343, 0], ["Ir", "4h", 0, 0.1701, 0.5], ["O", "4i", 0.2349, 0, 0.7331], ["O", "8j", 0.2498, 0.1697, 0.2598]], "relaxed_in": "r²SCAN+rVV10", "starting_structure": "a calculated one from the Open Quantum Materials Database"}, "notes_on_the_results": {"notes": ["Stiffness: a strain of about 1% moves atoms by up to 0.07 Å, which gains up to 15 meV per atom, so the crystal is unstable or nearly so, and there are no reliable elastic constants.", "A linear fit to the stresses all the same gives, in GPa, C₁₁ = −7.8, C₁₂ = 243, C₁₃ = −79.4, C₂₂ = 225, C₂₃ = 91.8, C₃₃ = 183, C₄₄ = 58.9, C₅₅ = 59.5, C₆₆ = −25.5, C₁₅ = 3.0, C₂₅ = −2.8, C₃₅ = 1.6, C₄₆ = −0.1 (atoms relaxed under strains of about 1%, x along a and y in the plane of a and b, averaged over magnetic domains). By those the crystal would be mechanically unstable. These numbers may be far off, and don't count as results."]}, "run_times": {"this_calculation": ["Our DFT code, r²SCAN+rVV10 relaxation in a fixed cell for the elastic constants, 16 runs (24 atoms, 726 k-points, spin-polarised): from 2.5 min (2 steps) to 17 min (8 steps) on 16 vCPUs, summing to 2.3 h.", "Our DFT code, r²SCAN+rVV10 relaxation in a fixed cell for the elastic constants, with its SCF unconverged, 2 runs (24 atoms, 726 k-points, spin-polarised, 6 steps): 31 to 43 min each on 16 vCPUs (Intel Xeon).", "Our DFT code, r²SCAN+rVV10 single point for the elastic constants (24 atoms, 726 k-points, spin-polarised): 4.9 min on 16 vCPUs (Intel Xeon).", "Together these used 57 vCPU-hours."]}}